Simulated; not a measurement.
{"formula": "TiNiSi", "space_group": "Pnma", "property": "surface energy and work function", "of": {"face": "(1 0 1)", "termination": "TiSi, with Ti at 0.23 Å beneath it as cut"}, "method": {"name": "r²SCAN on a slab", "program": "dft", "known_error": "In our r²SCAN tests, work functions were 0.2 eV too low on average and up to 0.7 (37 faces of 16 crystals), and five elements' mean surface energies within 21% of measurement; compounds' are untested."}, "notes": ["The slab has no spin, so any moment that Ni would take up at the face is left out.", "The surface stress is rough: in our test on one face of a metal, it went from 0.8 to 1.9 N/m with the mesh and the thickness.", "The slab is bare and stoichiometric. A learned potential (PET-OMat) chose its cut and starting positions, from which r²SCAN relaxed it. A reconstruction may have been missed, and no other thickness was tried."], "caution": "The crystal's structure or ground state is in some doubt; see the notes after the results.", "structure": {"cell": {"a": 6.128, "b": 3.642, "c": 6.967}, "sites": [["Ti", "4c", 0.0218, 0.25, 0.1814], ["Ni", "4c", 0.1401, 0.25, 0.5603], ["Si", "4c", 0.2667, 0.25, 0.8787]], "relaxed_in": "r²SCAN", "starting_structure": "a measured one from the Crystallography Open Database", "slab": {"atoms": 36, "thickness_A": 13.8, "surface_cell": {"a": 3.64, "b": 9.28, "gamma": 90.0}}}, "values": {"surface_energy_J_per_m2": 2.42, "work_function_eV": 4.06, "tensile_surface_stress_averaged_over_directions_N_per_m": 1.3, "outer_atoms_move_out_from_slab_middle_A": {"Ti": -0.15, "Si": 0.04}}, "ground_state": {"method": "r²SCAN", "program": "dft", "energy_above_hull_meV_per_atom": 0, "magnetic_order": "none"}, "notes_on_the_results": {"notes": ["The cut breaks 17.8 Ti–Ni (2.88 Å), 17.8 Ti–Si (2.57 to 2.59 Å), 17.8 Ti–Ti (3.13 to 3.21 Å) and 5.9 Ni–Si (2.35 Å) bonds per nm², for the two new faces together.", "The remaining notes are on the crystal's structure and ground state.", "Learned potentials relaxed some other structures of this formula and put them higher, and DFT didn't calculate them, so one may still be lower."]}, "run_times": {"this_property": ["The learned potential PET-OMat, first guess at the structure, which DFT may not use (12 atoms): 10 s on 4 vCPUs (Intel Xeon).", "The learned potential PET-OMat, screening and relaxations of candidate slabs, 4 runs (at most 112 atoms): from 36 s (1 face) to 3.5 min (13 faces) on 16 vCPUs, summing to 5.6 min.", "r²SCAN relaxation in a fixed cell, 5 runs (cell with vacuum): from 30 s (24 atoms, 60 k-points, 4 steps) to 2.1 min (48 atoms, 30 k-points, 6 steps) on 16 vCPUs, summing to 5.1 min.", "r²SCAN single point, 8 runs: from 17 s (12 atoms, 1,350 k-points) to 2.2 min (48 atoms, 60 k-points, cell with vacuum) on 16 vCPUs (AMD EPYC), summing to 6.5 min.", "r²SCAN single point (12 atoms, 1,350 k-points): 47 s on 4 vCPUs (Intel Xeon 6975P-C).", "Together these used 4.7 vCPU-hours.", "These runs were for 5 cuts of its faces together."]}}